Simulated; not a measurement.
{"formula": "Np2Pd2In", "space_group": "P4/mbm", "property": "orbital make-up of the electronic states", "method": {"name": "r²SCAN, with Löwdin's projections of the states", "program": "our DFT code", "known_error": "In our tests on 61 crystals, our DFT code and VASP agreed within 0.05 eV on a centre and 1 point on a share nine times in ten, but another choice of orbitals often changes a share by 10 to 60% of itself, and typically moves a centre by 0.1 eV, or by 0.3 for an early metal's d and 0.7 for a metal's p."}, "notes": ["Our DFT code projects the states on free atoms' orbitals, made orthogonal by Löwdin's method, and our own script averages over energy, so counts and shares are approximate.", "A shell's centre is the mean energy of the middle 80% of its filled states, over all its element's atoms, and its marks are the means around their 10% and 90% points. Its count includes its share of the bonds, so a formally empty shell has one too.", "Energies are from the Fermi level, and states are counted down to −12 eV, or −17 for Np 6d, In 5s and In 5p. A shell may have gaps between its marks, so its centre is a mean and needn't be a level. Weight in a distant band can pull a mark far out, and the centre too.", "In reality the 5f states of Np are much changed by spin–orbit coupling and by correlation, which are left out, so their figures are only a rough guide.", "Densities of states are of both spins, and are converged to about 5%, except beside narrow peaks and in dips. Those at the Fermi level are averaged over about 0.1 eV, so beside a steep edge they take in its tail.", "The rest of the states lies in shells that aren't named, such as most elements' outer s, or in no orbital, as between the atoms. Most metals' empty p shells aren't projected on, so their neighbours' counts and shares take in part of that weight.", "The d shell of Np is wide enough to take in part of the neighbours' states, so its weight in the filled states and at the Fermi level can be too high.", "These states are calculated without spin–orbit coupling, which would split In 5p.", "The remaining notes are on the crystal's structure and ground state.", "A partly filled 5f shell has several states in r²SCAN, and a calculation can end in one that is up to 0.1 eV per atom above the lowest, with another gap and another ranking of the magnetic orders. In our tests, r²SCAN's volumes for metals with moments on uranium, plutonium or americium ran from 6% too small to 15% too large.", "The ground state's moments on neptunium are the spins alone, without the orbital moments that spin–orbit coupling brings. The real moments on neptunium, and their order, may be quite different, and in many such metals they vanish.", "DFT can miss strong correlation in the 5f bands of neptunium, so the real states at the Fermi level may be quite different.", "r²SCAN can give a metal moments that are too large, or that the real one lacks, and can choose the wrong order."], "caution": "The crystal's structure or ground state is in some doubt; see the notes after the results.", "values": {"filled_shells": {"Np 6d": {"electrons_per_atom": 2.3, "centre_eV": -2.58, "lower_mark_eV": -5.2, "upper_mark_eV": -0.4}, "Np 5f": {"electrons_per_atom": 4.1, "centre_eV": -0.92, "lower_mark_eV": -1.9, "upper_mark_eV": -0.6}, "Pd 4d": {"electrons_per_atom": 9.2, "centre_eV": -3.62, "lower_mark_eV": -4.5, "upper_mark_eV": -2.4}, "In 5s": {"electrons_per_atom": 1.1, "centre_eV": -5.58, "lower_mark_eV": -6.9, "upper_mark_eV": -2.0}, "In 5p": {"electrons_per_atom": 2.0, "centre_eV": -2.17, "lower_mark_eV": -4.4, "upper_mark_eV": -0.4}}, "states_at_the_fermi_level_per_eV_per_atom": 0.54, "mean_states_per_eV_per_atom_in_ranges_from_the_fermi_level": {"−1.5 to 0 eV": 1.48, "−0.3 to 0 eV": 0.61, "0 to 0.3 eV": 0.64, "0 to 1.5 eV": 1.28}, "shares_at_the_fermi_level_percent": {"Np 6d": 38, "Np 5f": 26, "In 5p": 17, "Pd 4d": 7, "In 5s": 1, "the rest": 12}, "states_at_the_fermi_level_per_eV_per_atom_of_its_element": {"Np 6d": 0.52, "Np 5f": 0.35, "Pd 4d": 0.093, "In 5s": 0.024, "In 5p": 0.45}}, "structure": {"cell": {"a": 7.738, "c": 3.858}, "sites": [["Np", "4g", 0.1762, 0.6762, 0], ["Pd", "4h", 0.3723, 0.8723, 0.5], ["In", "2b", 0, 0, 0.5]], "relaxed_in": "r²SCAN", "starting_structure": "a calculated one from the Materials Project"}, "ground_state": {"method": "r²SCAN", "program": "our DFT code", "energy_above_hull_meV_per_atom": 0, "magnetic_order": "antiferromagnetic"}, "notes_on_the_results": {"notes": ["Within 1.5 eV of the Fermi level the density of states, per eV and atom and averaged over about 0.1 eV, is highest (3.84) at −0.90 eV. It stays above half of that from −1.13 to −0.68 eV. Within 1.5 eV of the Fermi level it is lowest (0.54) at the Fermi level.", "The remaining notes are on the crystal's structure and ground state.", "In its magnetic order, a distortion strains the crystal by up to 0.3%, which is averaged out in the structure that is given."]}, "run_times": {"this_property": ["Our DFT code, r²SCAN single point with density of states (20 atoms, 5×5×5 k-mesh, 9×9×9 k-mesh for the density of states, spin-polarised): 3.5 min on 16 vCPUs (AMD EPYC)."]}}